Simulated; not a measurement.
{"formula": "FeSiP3O11", "space_group": "R-3c", "property": "Bader charges", "method": {"name": "r²SCAN+U (U = 2.5 eV on Fe), with Bader's analysis of the density", "program": "our DFT code", "known_error": "In our tests on over 100 crystals, our DFT code's and VASP's mean charges of an element differed by 0.01 e in the median, and by about 0.3 e at most, in perchlorates, where our DFT code's match a calculation with all the electrons."}, "notes": ["Sites are numbered by element in the order of the structure's list, and are given only where an element's atoms differ by 0.05 e or more.", "A Bader charge is not an oxidation state: in a salt it's usually smaller, and in an alloy it also counts how the atoms share the space.", "Our own script averages the atoms' charges, and gives any maximum of the density on a bond between two like atoms of a non-metal or metalloid to those atoms.", "The remaining notes are on the crystal's structure and ground state.", "In our tests on oxides, the gap in r²SCAN with a U missed measured ones by 0.5 eV on average, and was about as often too wide as too narrow.", "r²SCAN+U can choose the wrong magnetic order, or give one to a crystal that really has none."], "structure": {"cell": {"a": 8.326, "c": 39.23}, "sites": [["Fe", "12c", 0, 0, 0.158], ["Si", "12c", 0, 0, 0.0402], ["P", "36f", 0.0005, 0.2945, 0.2133], ["O", "6b", 0, 0, 0], ["O", "18e", 0.2101, 0, 0.25], ["O", "36f", 0.0434, 0.2016, 0.5534], ["O", "36f", 0.0771, 0.2199, 0.8719], ["O", "36f", 0.0898, 0.2256, 0.1887]], "relaxed_in": "r²SCAN+U (U = 2.5 eV on Fe)", "starting_structure": "a measured one from the Crystallography Open Database"}, "values": {"mean_charges_e": {"Fe": 2.11, "Si": 3.37, "P": 3.9, "O": -1.56}, "charges_of_unlike_sites_e": {"O1": -1.69, "O2": -1.59, "O3": -1.64, "O4": -1.5, "O5": -1.51}, "mean_basin_volumes_Å3": {"Fe": 7.5, "Si": 2.7, "P": 2.8, "O": 15.9}}, "ground_state": {"method": "r²SCAN+U", "program": "our DFT code", "energy_above_hull_meV_per_atom": 0, "magnetic_order": "antiferromagnetic"}, "run_times": {"this_property": ["Our DFT code, r²SCAN+U single point with Bader charges (64 atoms, 49 k-points, spin-polarised): 90 s on 16 vCPUs (AMD EPYC)."]}}